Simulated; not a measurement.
{"formula": "YSc5N6", "space_group": "C2/m", "property": "refractive index and optical absorption", "method": {"name": "r²SCAN by independent particles, moved to HSE06's gap, without excitons, local fields, phonons or spin–orbit coupling", "program": "dft", "known_error": "In our tests on 54 crystals with direct gaps over 1.2 eV, it missed the refractive index measured below the gap by 3% on average, while Abbe numbers were about a quarter too high, and absorption near the edge was often only half the measured."}, "notes": ["Coordinates of k are in the reciprocal axes of the conventional cell."], "caution": "Some of these results are doubtful; see the notes after them.", "structure": {"cell": {"a": 5.6, "b": 9.701, "c": 5.595, "beta": 109.47}, "sites": [["Y", "2a", 0, 0, 0], ["Sc", "2d", 0, 0.5, 0.5], ["Sc", "4g", 0, 0.3337, 0], ["Sc", "4h", 0, 0.1689, 0.5], ["N", "4i", 0.2582, 0, 0.7446], ["N", "8j", 0.2435, 0.3284, 0.7453]], "relaxed_in": "r²SCAN", "starting_structure": "a calculated one from the Alexandria database"}, "values": {"refractive_index_at_long_wavelengths": 2.95, "electronic_permittivity": 8.67, "refractive_index_at_589_nm": 3.56, "refractive_index_at_589_nm_by_polarisation": {"along b": 3.52, "at 46° from a": 3.55, "at 26° from c": 3.61}, "birefringence_at_long_wavelengths": 0.008, "birefringence_at_589_nm": 0.088, "abbe_number": null, "onset_of_direct_absorption_at_1_per_μm_eV": 1.85, "onset_above_band_gap_eV": 0.9, "onset_of_direct_absorption_at_10_per_μm_eV": 1.98, "direct_absorption_at_589_nm_per_μm": 15, "efficiency_of_an_ideal_solar_cell_0.5_μm_thick_by_direct_absorption_percent": 10.6}, "ground_state": {"method": "r²SCAN", "program": "dft", "energy_above_hull_meV_per_atom": 39, "magnetic_order": "none"}, "notes_on_the_results": {"notes": ["Every transition is moved up by 0.69 eV, which makes the least direct gap 1.85 eV, as in HSE06. The band gap in HSE06 is 0.95 eV, and without phonons nothing is absorbed between the two.", "The transition across r²SCAN's least direct gap, at the zone-boundary point k = (0.5, 0.5, −0.5), is allowed: its Kane energy 2|p|²/m is 1.8 eV, as a mean over polarisations. Another strong transition lies only 0.06 eV higher, and isn't counted.", "The polarisations' onsets lie close together: their spread, from where one reaches 1 per μm to where all do, is 0.04 eV.", "Up to 9 eV, the mean ε₂, smoothed, has peaks of 7.1 at 3.7 eV and 8.2 at 7.6 eV.", "Light of 589 nm lies above the direct gap, so the index there is the real part of a complex one, which we haven't tested and which can change fast with the wavelength. The mean index doesn't rise from 656 nm to 486, where it is 3.76 and 3.24, so it has no Abbe number.", "Sunlight (AM1.5G) offers 50.7 mA/cm² above the band gap of 0.95 eV, of which a film 500 nm thick on a mirror, with no reflection at its front, absorbs 18.1. With only the radiative loss of a perfect absorber with that gap, a film's efficiency would be 10.6%. That counts only direct absorption. With so indirect a gap a real film also absorbs with a phonon's help, as silicon does, and could be far more efficient.", "The onsets share the error of HSE06's gap. In our tests on 27 semiconductors to which it gave under 1 eV, HSE06 missed the measured gap by 0.2 eV on average.", "The remaining notes are on the crystal's structure and ground state.", "In r²SCAN, a gap as narrow as this crystal's is often half the real one, or less."]}, "run_times": {"this_property": ["HSE06 single point with band energies (12 atoms, 5×5×5 k-mesh, bands at 2 k-points): 69 s on 16 vCPUs (AMD EPYC).", "r²SCAN single point with independent-particle optics, 2 runs (12 atoms, 240 k-points): 21 s (1 k-point for the optics, 46 empty bands) and 16 min (64 empty bands) on 4 vCPUs (AMD EPYC).", "Together these used 82 vCPU-minutes."]}}